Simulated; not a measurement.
{"series": "H in the O vacancy → the vacancy + H on a nearby anion, in a cell of charge +1, at the vacancy that O115 leaves in a stack of amorphous HfO₂ on amorphous SiO₂, and in stacks of the same bonding, by the share of Zr among Hf and Zr", "what_changes": "the share of Zr among Hf and Zr", "about": "These values are gathered from the members' own records, and the series may have further members that aren't given here. A pair of members is compared in the methods that have both. The methods disagree on it if two put it in opposite orders, each by more than any stated margin, and it's otherwise too close to tell if one is within that margin. Signs are counted likewise. A percentage is null where the mean size is within the margin. Agreement between methods doesn't show that they're right.", "quantities": [{"quantity": "the barrier from the start, in eV", "methods_and_checks": ["Plane-wave PAW DFT, with waves that fade out about a cutoff of 510 eV and end at 561, the one k-point (¼, ¼, ¼) and 0.01 eV of Gaussian smearing. A learned potential proposed each route, and r²SCAN and HSE06 each relaxed its ends and its elastic band, unless a member's note says otherwise. The other hybrids are single points on HSE06's path, and the other functionals on r²SCAN's. Each member has its own lowest route, so the partner atoms can differ, as well as what the series changes. A route has a start and an end. Each is this route's own local minimum, with the reactants or the products side by side, and their lowest form can lie well under it. Against 10 measured activation energies of H₂'s reaction with dangling bonds and of the H's loss, with zero-point terms, HSE06 was 0.35 eV off on average (16% of their size). That missed our marks, but beat predicting no change between like cases. The others' mean misses were: HISS 0.36 eV (17%), r²SCAN 0.39 eV (18%). At the Si and Ge of a channel, its barriers counted from H₂ in the gas were on average 0.33 eV too low (21%), and its energies to free an H atom 0.48 eV too high (18%). Some of the measured barriers count from H₂ dissolved in the oxide, which could move that first error by 0.1 eV (6%) either way. Those are all in Si, SiGe, SiC or SiO₂, and no other material's, passivant's or step's energy was checked."], "members": [{"member": "0%: a vacancy of O, with amorphous HfO₂", "HSE06": 2.88, "HISS": 3.11, "r²SCAN": 2.94}, {"member": "50%: a vacancy of O, with amorphous Hf₀.₅Zr₀.₅O₂", "HSE06": 2.63, "HISS": 2.84, "r²SCAN": 2.63}], "agreement": {"margin": 0.05, "all methods": {"on_each_member's_sign": {"agree": 2, "disagree": 0}, "on_each_pair's_order": {"agree": 1, "disagree": 0}}, "HISS against HSE06": {"on_each_member's_sign": {"agree": 2, "disagree": 0}, "on_each_pair's_order": {"agree": 1, "disagree": 0}, "mean_difference": 0.22, "mean_absolute_difference_as_percent_of_the_mean_size": 8.0, "mean_absolute_difference_in_changes_between_members_as_percent_of_their_mean_size": 8.0}, "r²SCAN against HSE06": {"on_each_member's_sign": {"agree": 2, "disagree": 0}, "on_each_pair's_order": {"agree": 1, "disagree": 0}, "mean_difference": 0.03, "mean_absolute_difference_as_percent_of_the_mean_size": 1.1, "mean_absolute_difference_in_changes_between_members_as_percent_of_their_mean_size": 24.0}}}, {"quantity": "the reverse barrier, in eV", "methods_and_checks": ["Plane-wave PAW DFT, with waves that fade out about a cutoff of 510 eV and end at 561, the one k-point (¼, ¼, ¼) and 0.01 eV of Gaussian smearing. A learned potential proposed each route, and r²SCAN and HSE06 each relaxed its ends and its elastic band, unless a member's note says otherwise. The other hybrids are single points on HSE06's path, and the other functionals on r²SCAN's. Each member has its own lowest route, so the partner atoms can differ, as well as what the series changes. A route has a start and an end. Each is this route's own local minimum, with the reactants or the products side by side, and their lowest form can lie well under it. Against 10 measured activation energies of H₂'s reaction with dangling bonds and of the H's loss, with zero-point terms, HSE06 was 0.35 eV off on average (16% of their size). That missed our marks, but beat predicting no change between like cases. The others' mean misses were: HISS 0.36 eV (17%), r²SCAN 0.39 eV (18%). At the Si and Ge of a channel, its barriers counted from H₂ in the gas were on average 0.33 eV too low (21%), and its energies to free an H atom 0.48 eV too high (18%). Some of the measured barriers count from H₂ dissolved in the oxide, which could move that first error by 0.1 eV (6%) either way. Those are all in Si, SiGe, SiC or SiO₂, and no other material's, passivant's or step's energy was checked."], "members": [{"member": "0%: a vacancy of O, with amorphous HfO₂", "HSE06": 0.25, "HISS": 0.3, "r²SCAN": 0.19}, {"member": "50%: a vacancy of O, with amorphous Hf₀.₅Zr₀.₅O₂", "HSE06": 0.38, "HISS": 0.43, "r²SCAN": 0.31}], "agreement": {"margin": 0.05, "all methods": {"on_each_member's_sign": {"agree": 2, "disagree": 0}, "on_each_pair's_order": {"agree": 1, "disagree": 0}}, "HISS against HSE06": {"on_each_member's_sign": {"agree": 2, "disagree": 0}, "on_each_pair's_order": {"agree": 1, "disagree": 0}, "mean_difference": 0.05, "mean_absolute_difference_as_percent_of_the_mean_size": 15.9, "mean_absolute_difference_in_changes_between_members_as_percent_of_their_mean_size": 0.0}, "r²SCAN against HSE06": {"on_each_member's_sign": {"agree": 2, "disagree": 0}, "on_each_pair's_order": {"agree": 1, "disagree": 0}, "mean_difference": -0.065, "mean_absolute_difference_as_percent_of_the_mean_size": 20.6, "mean_absolute_difference_in_changes_between_members_as_percent_of_their_mean_size": 7.7}}}, {"quantity": "the reaction energy, in eV", "methods_and_checks": ["Plane-wave PAW DFT, with waves that fade out about a cutoff of 510 eV and end at 561, the one k-point (¼, ¼, ¼) and 0.01 eV of Gaussian smearing. A learned potential proposed each route, and r²SCAN and HSE06 each relaxed its ends and its elastic band, unless a member's note says otherwise. The other hybrids are single points on HSE06's path, and the other functionals on r²SCAN's. Each member has its own lowest route, so the partner atoms can differ, as well as what the series changes. A route has a start and an end. Each is this route's own local minimum, with the reactants or the products side by side, and their lowest form can lie well under it. Against 10 measured activation energies of H₂'s reaction with dangling bonds and of the H's loss, with zero-point terms, HSE06 was 0.35 eV off on average (16% of their size). That missed our marks, but beat predicting no change between like cases. The others' mean misses were: HISS 0.36 eV (17%), r²SCAN 0.39 eV (18%). At the Si and Ge of a channel, its barriers counted from H₂ in the gas were on average 0.33 eV too low (21%), and its energies to free an H atom 0.48 eV too high (18%). Some of the measured barriers count from H₂ dissolved in the oxide, which could move that first error by 0.1 eV (6%) either way. Those are all in Si, SiGe, SiC or SiO₂, and no other material's, passivant's or step's energy was checked."], "members": [{"member": "0%: a vacancy of O, with amorphous HfO₂", "HSE06": 2.63, "HISS": 2.81, "r²SCAN": 2.75}, {"member": "50%: a vacancy of O, with amorphous Hf₀.₅Zr₀.₅O₂", "HSE06": 2.26, "HISS": 2.41, "r²SCAN": 2.32}], "agreement": {"margin": 0.05, "all methods": {"on_each_member's_sign": {"agree": 2, "disagree": 0}, "on_each_pair's_order": {"agree": 1, "disagree": 0}}, "HISS against HSE06": {"on_each_member's_sign": {"agree": 2, "disagree": 0}, "on_each_pair's_order": {"agree": 1, "disagree": 0}, "mean_difference": 0.165, "mean_absolute_difference_as_percent_of_the_mean_size": 6.7, "mean_absolute_difference_in_changes_between_members_as_percent_of_their_mean_size": 8.1}, "r²SCAN against HSE06": {"on_each_member's_sign": {"agree": 2, "disagree": 0}, "on_each_pair's_order": {"agree": 1, "disagree": 0}, "mean_difference": 0.09, "mean_absolute_difference_as_percent_of_the_mean_size": 3.7, "mean_absolute_difference_in_changes_between_members_as_percent_of_their_mean_size": 16.2}}}]}